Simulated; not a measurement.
{"what": "Modifying a surface, as before an etch: OH replaced by F, on GaN(0001), with OH on three in four of the top Ga atoms and H₂O on the rest", "coverage": "9 exchanges in the cell, which is 8.6 per nm², or 3/4 for each (1×1) cell of the unreconstructed face", "series": "The coverage changes, through 1, 3, 6 and 9 in the cell.", "method": "Plane-wave PAW DFT in our DFT code, with a smooth cutoff centred on 570 eV, a Γ-centred 2×2 mesh, a dipole correction, and Gaussian smearing of 0.02 eV, extrapolated to zero. Slabs and gases were relaxed in r²SCAN+rVV10. RPBE, rev-vdW-DF2 and HSE06 are single points on the r²SCAN+rVV10 structures and lattice, and of those only rev-vdW-DF2 has dispersion. The cell keeps the untreated lattice, so a modified layer can be strained. Energies have no zero-point, thermal or spin–orbit terms, and none is a barrier. Each slab's energy had a search for lower electronic states, spin-polarised ones included (a lighter one in HSE06). Each gas is the lowest of a few shapes, in each functional's own lowest spin, which needn't be the measured ground state.", "starting_surface": "Ga₄₈H₂₄N₄₈O₁₂, over 104.9 Å². The slab was cut from the bulk crystal, with 4 bilayers, and H on three in four of the back's N atoms, which fills its bands. The lowest 2 bilayers and those H are held. The top's arrangement is the lowest in DFT of several that annealing with the learned potential PET-MAD-S proposed. The slab is undoped, so the field of the crystal's spontaneous polarisation isn't screened by carriers.", "search": "Basin hopping with short anneals, on the learned potentials PET-MAD-XS and PET-MAD-S (1.6), which have no spin, tried 9,721 structures, with the added atoms on the surface, in its bonds and beneath it. The lowest structures with other added elements were also tried here, first on a learned potential. The surface's own atoms could move, but none was added or lost beyond the exchange, which fixes only the net composition. A structure didn't count if a molecule had come off (but for a hydride that hydrogen bonds hold), if two like added atoms had bonded, if one lay among the held atoms, or if it stood over 6 Å above the starting top. DFT calculated 16 of them and relaxed 12, with PET-MAD-S choosing the optimiser's steps. The lowest in this cell needn't be the real surface's form, nor one that it can reach.", "known_errors": "This surface's values haven't been checked against measurements. On elemental metals, r²SCAN+rVV10 overbound 14 measured adatoms by a mean 12% of their bonds (0.41 eV), and RPBE erred by 5%. Against nine measured enthalpies of reactions among main-group gases, the bare electronic energies were off by a mean 2% (0.16 eV) in r²SCAN+rVV10, 8% in RPBE, 5% in rev-vdW-DF2 and 2% in HSE06. Against four of tungsten's fluorides, which also lack spin–orbit coupling, r²SCAN+rVV10 overbound by a mean 7% (0.9 eV). Removal energies haven't been checked against measurements, and aren't etch rates. They can jump by several eV between coverages, with how well the hole heals. Of about 1,600 whose remaining atoms another calculation also reached, a fifth were over 10% lower with the rest in its lowest known form. RPBE's removal energies can be far below the others'. In one test each on Si, TiN and HfO₂, relaxing the slabs in RPBE at its own volume raised them by 1, 5 and 19% (up to 0.65 eV), which closed under a fifth of that difference. A second search, twice as hard and from another seed, ended over 0.05 eV a cell above or below the first in 3 of 78 plain overlayers, and in 33 of 76 rebuilt layers. Those 33 differed by a median 3% of the mean reaction energy (0.04 eV), and four by over 10%. On the same structures and one k-point, VASP differed from our DFT code by a mean 0.7% in both 173 reaction energies (0.01 eV) and 100 removal energies (0.03 eV).", "lowest_structure_in_r²SCAN+rVV10": "The added atoms lie on the surface, and break none of its back bonds.", "reaction_energies_eV (negative is downhill)": [{"reaction": "OH(surface) + HF(g) → F(surface) + H₂O(g)", "mean_from_the_starting_surface": {"r²SCAN+rVV10": -0.2, "RPBE": -0.3, "rev-vdW-DF2": -0.17, "HSE06": -0.24}, "methods_on_its_sign": "they agree", "mean_from_6_to_9_in_the_cell": {"r²SCAN+rVV10": -0.07, "RPBE": -0.18, "rev-vdW-DF2": -0.04, "HSE06": -0.1}}, {"reaction": "OH(surface) + 1/2 F₂(g) → F(surface) + 1/2 O₂(g) + 1/2 H₂(g)", "mean_from_the_starting_surface": {"r²SCAN+rVV10": -0.53, "RPBE": -0.64, "rev-vdW-DF2": -0.46, "HSE06": -0.53}, "methods_on_its_sign": "they agree"}], "taking_off_an_atom": {"about": "The energy to take one atom of the surface into the gas, alone or with ligands from within 5 Å. PET-MAD-S ranked up to 12 unlike atoms that have enough within that reach, mostly with only their own and the nearest others, and DFT relaxed what the easiest of those left behind. That had no further search, so each value is an upper bound on its reaction's energy in this cell. A lone atom was taken from a modified site. Bonds and moves are net changes, since a like atom can drop into the hole. Only these products were tried.", "from_this_surface": [{"leaves_as": "GaF₃(g)", "its_unpaired_electrons_in_r²SCAN+rVV10": 0, "energy_eV": {"r²SCAN+rVV10": 6.41, "RPBE": 4.48, "rev-vdW-DF2": 5.72, "HSE06": 5.5}, "methods_on_the_sign": "they agree", "bonds_cut": {"Ga–N": 3, "Ga–F": 2}, "its_ligands": "It had 1 of its 3 ligands, and took 2 from other atoms.", "atoms_tried": 12, "largest_move_of_the_rest_Å": 1.57}]}, "the_modified_layer": {"about": "All in r²SCAN+rVV10, as means over each group. For the surface's own atoms, two numbers are the values before and after the modification. Bonds are judged by distance. A back bond joins two of the starting surface's atoms, other than H and terminal groups, and counts as broken once it's 25% longer or another atom has gone into it. ICOHP (more negative for a stronger covalent bond, and not a bond energy) and the bond order ICOBI come from our DFT code's own, still provisional projection, and compare only between bonds of the same elements. Bader's charges are left out where their basins are in doubt. Löwdin's depend on the projection, and show only trends.", "added_atoms": [{"atoms": "9 F, bonded to 1 Ga", "height_over_those_Å": 1.75, "Bader_charge_e": -0.74, "Löwdin_charge_e": -0.49, "F–Ga": {"length_Å": 1.78, "ICOHP_eV": -6.81, "ICOBI": 0.62}}], "lowest_and_highest_added_atom_over_the_starting_top_Å": [-0.63, -0.59], "mean_distance_to_the_nearest_like_added_atom_Å": {"F": 2.99}, "the_surface's_atoms": [{"atoms": "9 Ga, bonded to 1 F of the added atoms", "rise_Å": 0.01, "Bader_charge_e": [1.74, 1.79], "change_of_Löwdin_charge_e": 0.08, "back_bonds_an_atom": {"before": 3.0, "kept": 3.0}, "kept_back_bonds": {"to": "N", "length_Å": [1.941, 1.942], "ICOHP_eV": [-5.71, -5.65], "ICOBI": [0.664, 0.653]}}], "broken_back_bonds_in_the_cell": 0}, "levels_eV": {"about": "The edges are the highest filled and lowest empty levels on the mesh, from the vacuum over the top face. The whole slab's are often states of its untreated back, so the upper half's take only levels with a third or more of their weight above about the starting slab's middle, and can jump by 1 eV or more as a level crosses that share. They are a thin slab's, which may be surface states, and aren't the bulk's ionisation energy or electron affinity.", "edges": {"r²SCAN+rVV10": {"before": {"whole_slab": [-6.54, -3.9], "upper_half": [-6.54, -3.06]}, "after": {"whole_slab": [-8.27, -5.63], "upper_half": [-8.27, -4.77]}}, "HSE06": {"before": {"whole_slab": [-7.14, -3.73], "upper_half": [-7.14, -2.93]}, "after": {"whole_slab": [-8.92, -5.51], "upper_half": [-8.92, -4.69]}}}, "rise_of_the_vacuum_level_over_the_held_atoms'_potential": {"r²SCAN+rVV10": 1.73, "RPBE": 1.66, "rev-vdW-DF2": 1.68, "HSE06": 1.78}}, "other_structures": {"others_that_r²SCAN+rVV10_relaxed_to_within_0.01_to_0.2_eV_a_cell": 6, "some_with_other_sites_or_bonds (which needn't be the next lowest)": [{"r²SCAN+rVV10_energy_above_this_one_eV_a_cell": 1.42, "added_atoms": "9 F bonded to 1 Ga. Broken bonds of the surface's own: 1."}]}, "structure": {"about": "Relaxed in r²SCAN+rVV10, in Cartesian Å, and without its 81 deepest atoms.", "cell": [[11.006, 0.0, 0.0], [-5.503, 9.531, 0.0], [0.0, 0.0, 31.0]], "added": ["F -0.60 1.39 13.14", "F 4.25 4.63 13.14", "F -0.68 8.18 13.13", "F 4.68 7.97 13.12", "F -3.56 6.79 13.12", "F 7.43 2.72 13.11", "F 4.55 1.61 13.11", "F 1.77 6.33 13.11", "F -0.58 4.49 13.11"], "others": ["H 7.00 1.00 13.53", "H -3.93 8.48 13.51", "H 1.11 3.96 13.50", "H 0.72 0.31 13.48", "H 0.71 9.12 13.48", "H 2.73 3.92 13.48", "O -3.92 9.43 13.24", "O 7.05 0.07 13.23", "O 1.89 3.44 13.22", "Ga -0.92 1.59 11.39", "Ga 4.56 4.77 11.38", "Ga -3.67 6.39 11.38", "Ga 7.34 3.14 11.38", "Ga -0.90 7.94 11.38", "Ga -0.89 4.75 11.37", "Ga 4.58 7.94 11.36", "Ga 4.57 1.59 11.35", "Ga 1.84 6.36 11.35", "Ga -3.69 9.52 11.32", "Ga 7.31 0.01 11.32", "Ga 1.85 3.21 11.30", "N 6.43 4.77 10.82", "N -1.82 6.34 10.78", "N 9.15 0.01 10.76", "N 9.17 3.17 10.75", "N 0.93 1.60 10.75", "N -1.86 9.52 10.74", "N 3.68 6.35 10.72", "N 0.92 7.95 10.71", "N 3.67 3.18 10.71", "N 6.40 1.59 10.69", "N 6.41 7.95 10.69", "N 0.93 4.77 10.68"]}, "run_times": ["r²SCAN+rVV10 relaxation of the starting surface in our DFT code, with other functionals' single points (132 atoms): 542 s on 16 vCPUs (AMD EPYC).", "r²SCAN+rVV10 relaxations of a gas in our DFT code, with other functionals' single points, 6 runs (2 to 4 atoms): 29 to 1,851 s each on 8 vCPUs (AMD EPYC, Intel Xeon).", "r²SCAN+rVV10 relaxations with the treatment undone, in our DFT code (132 atoms): 662 s on 16 vCPUs (AMD EPYC).", "HSE06 single points in our DFT code, from r²SCAN+rVV10's states, 2 runs (123 to 132 atoms): 793 to 1,982 s each on 32 vCPUs (AMD EPYC, AMD EPYC 9755).", "basin hopping on the learned potentials PET-MAD-XS and PET-MAD-S (1.6), 2 runs (123 atoms): 3,121 to 3,281 s each on 16 vCPUs (AMD EPYC).", "r²SCAN+rVV10 relaxations of a coverage's candidates in our DFT code, with other functionals' single points (123 atoms): 3,149 s on 16 vCPUs (Intel Xeon 6975P-C).", "relaxations with a learned potential, and not DFT, 3 runs (123 atoms): 1 to 2 s each on one shared H100.", "r²SCAN+rVV10 relaxations of the surfaces that products leave behind, in our DFT code, with other functionals' single points (119 atoms): 1,627 s on 16 vCPUs (Intel Xeon)."]}